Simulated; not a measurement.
{"formula": "Rb2K2OI2", "space_group": "I4/mmm", "property": "point defect", "of": {"defect": "K on Rb's site"}, "method": {"name": "r²SCAN+rVV10 supercell at one k-point, searched from several starting structures in PBEsol, corrected for its size, and set against HSE06's band edges", "program": "VASP 6.6.1, with our DFT code for the band edges and the permittivity, and pydefect 0.10.1 for the correction"}, "notes": ["Charges from +2 to −2 were calculated, in a supercell of 56 atoms whose images lie 10.6 Å apart. There, at one mean-value k-point, away from Γ, VASP relaxed 14 defect structures with PBEsol, and then, with r²SCAN+rVV10, the best at each charge that the defect held. A relaxation stops, often at its first step in the second functional, once it is predicted to gain under 4 meV more in the first or 8 meV in the second, and that gain is counted. One that runs out of steps may have up to 50 meV left. The size correction (after Kumagai and Oba) uses a static permittivity of 5.6 to 6.0 by axis.", "An electron that might trap itself beside it wasn't sought. Only the nearest neighbours are listed, so longer bonds may be left out.", "The remaining notes are on the crystal's structure and ground state.", "The gap in r²SCAN+rVV10 is typically 20 to 30% too narrow, by our tests."], "caution": "Some of these results are doubtful; see the notes after them.", "values": {"stable_charges": null, "transition_levels": null, "formation_energy_with_fermi_level_at_valence_band_top_eV": null, "formation_energy_with_fermi_level_in_mid_gap_eV": null}, "structure": {"cell": {"a": 5.289, "c": 17.948}, "sites": [["Rb", "4e", 0, 0, 0.1495], ["K", "4c", 0, 0.5, 0], ["O", "2a", 0, 0, 0], ["I", "4e", 0, 0, 0.3583]], "relaxed_in": "r²SCAN+rVV10", "starting_structure": "a calculated one, made by putting other elements into a structure from the Materials Project or the Crystallography Open Database and relaxing it with the learned potential PET-OMat"}, "ground_state": {"method": "r²SCAN+rVV10", "program": "our DFT code", "energy_above_hull_meV_per_atom": 0, "magnetic_order": "none"}, "notes_on_the_results": {"notes": ["The band edges are HSE06's, by our DFT code, 2.4 eV apart. Aligned by the mean electrostatic potential, HSE06's valence-band top lies 0.67 eV below r²SCAN+rVV10's, and its conduction-band bottom 0.19 eV above r²SCAN+rVV10's, whose gap is 1.58 eV with the supercell's settings. These values leave out spin–orbit coupling, which hardly changes the ground state's gap. Unless it is said below, a deep level stays put while those edges move, so its depth changes by that edge's shift.", "The defect's levels aren't settled, since at a charge of +2 and +1 a run didn't finish or didn't settle.", "The study goes on without counting those runs of the defect, so none of the numbers below is settled. That leaves no calculated state at a charge of +2, though one there may be stable. It may lie far lower, so any formation energy below may be far too high, and any charge beyond those that were calculated is a guess. As the Fermi level rises through the gap, the defect's charge goes from +1 to 0. (+1/0) lies 0.37 eV above the valence-band top and 2.07 eV below the conduction-band bottom: its hole traps itself on and around one O (one with 4 K and 2 Rb neighbours). That comes from the closed shell's own orbital, counted from the band edge, which avoids the self-interaction that spreads such a carrier. This level moves with that edge, so HSE06's shift is no part of its depth. This study doesn't try the perfect crystal, which may trap a hole as deeply by itself.", "At a charge of 0, it has 1 O at 2.59 Å and 5 I at 3.71 Å, where Rb had 1 O at 2.68 Å and 5 I at 3.74 Å. At a charge of +1 the defect has the trapped hole. 47% of its orbital is on one O, with 31% on another O and 18% in all on two K, up to 5.3 Å away. The first O's 4 bonds to K, of 2.64 Å, lengthen by between 0.02 and 0.07 Å, and its 2 bonds to Rb, of 2.72 Å, lengthen by 0.15 Å.", "Formation energy, not settled: −0.01 eV with the Fermi level in mid-gap (−0.38 eV at the valence-band top and −0.01 eV at the conduction-band bottom), under the conditions of growth that favour the defect most, with chemical potentials, counted from the elements at 0 K, of 0.00 eV for K and −0.01 eV for Rb, in equilibrium with solid K₄OI₂ from the Materials Project. Under the conditions that favour it least, it costs 0.12 eV more. Where the energy is below zero, the defect would form until it had moved the Fermi level.", "At a charge of +1 the defect can capture an electron from the conduction-band bottom, which frees 2.07 eV. Its luminescence isn't settled, since its levels aren't, so these numbers are only for information. The atoms then move, by 3.5 amu^½ Å in mass-weighted distance, and give 0.43 eV to phonons, so the emission peaks at 1.65 eV. Of that relaxation, 0.20 eV is the correction for the cell's size, mostly for the ions' polarisation beyond it. The motion and its forces are only those within the cell. By the forces that set off that motion, the phonons' mean energy is 17 meV, and so the Huang–Rhys factor is 26. That makes the band 0.20 eV wide at half its height in the cold, and 0.36 eV at 300 K. The two states' parabolas cross 1.6 eV up, which is the classical barrier to capture without light. Any error in HSE06's gap passes into these energies.", "At a charge of +1 at least one starting structure didn't settle, or rearranged the whole cell, and is left out."], "on_the_method": {"known_error": "This sort of defect wasn't checked systematically, but donors' levels deeper than 0.1 eV were 0.4 eV from measured ones on average, and anion vacancies' 0.6 eV; formation energies were 0.5 eV off for Schottky and Frenkel pairs, nearly all in halides, and a like calculation of neutral oxygen vacancies was 0.8 eV off."}}, "run_times": {"this_property": ["Our DFT code, r²SCAN single point, 2 runs (7 atoms): 6 s (147 k-points) and 7 s (36 k-points) on 4 vCPUs.", "Our DFT code, r²SCAN single point with band energies, 3 runs (7 atoms): from 5 s (36 k-points, bands at 4 k-points) to 11 s (72 k-points, bands at 4 k-points) on 4 vCPUs, summing to 27 s.", "Our DFT code, HSE06 single point (7 atoms, 75 k-points): 34 s on 16 vCPUs (Intel Xeon).", "Our DFT code, r²SCAN DFPT Γ-point phonons, permittivity and Born charges with their ground state (7 atoms, 75 k-points, further k-points of its own for the field's response): 29 s on 16 vCPUs (Intel Xeon).", "pydefect, finite-size charge corrections, 15 runs: 1 to 6 s each on 4 vCPUs, summing to 46 s.", "Its runs, timed or not, include those on the perfect crystal, and any on an element, but not those behind its hull of competing phases."]}}